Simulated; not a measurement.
{"what": "The least recoil energy that knocks MoF off a surface, as in sputtering and in the ion step of plasma atomic layer etching", "surface": "bare Mo(100), then modified (added F: 1 in the cell, or 1.3 per nm²)", "kick": "It's given to the group MoF, led by its Mo, with ligands that it shared with its neighbours, along the outward normal. All its atoms get the same velocity, whereas a real collision usually hits one. Of a recoil of the Mo alone, only 83% would be the motion of the group as a whole, so its threshold could be quite different.", "series": "Other records change the material, its ending, the modifier, its coverage, the kicked atoms or the angle.", "method": "Born–Oppenheimer molecular dynamics in plane-wave PAW DFT, with r²SCAN in VASP, a cutoff of 400 eV and no dipole correction. It has a shifted 2×2 mesh, Gaussian smearing of 0.2 eV, whose free energy it follows, and the PAW files F and Mo.", "search": "The kicked atoms are given one common velocity, and the rest start still, at 0 K. Velocity Verlet moves them on VASP's forces, with no thermostat and a time step that keeps each move under about 0.1 Å. As bonds stretch, the electrons are solved again from spin-polarised starts, and a lower state is taken. A trial near the threshold then goes back to about where that state became the lower. The energy that it still gains is added to the outward motion of the kicked atoms and their ligands. A trial ends once the leading atom has turned back, or has come clear, with whatever it carries, by 2.5 Å more than the covalent radii's sum and at least 4 Å, or by 0.8 Å less once it's over the whole slab and pulled by under 0.2 eV/Å. One that does neither in 1.6 ps or 700 steps, or that nears the slab's next image, counts as not leaving. One that is clear counts as leaving if it has energy to spare. That is its kinetic energy along the normal, less the binding that remains and the numerical drift of the total energy, of which a hot molecule, or one with atoms that weren't kicked, is charged only its rise's share. The binding comes from the slab and the fragment calculated apart, each neutral and as it stands. Kicks are tried until one that takes it off and one that doesn't lie within 6%. That assumes that a stronger kick never does less, which can fail where the atom runs into others or can take them with it. Where that seemed likely, a weaker kick was tried too.", "limits": "This is one site and one direction, and counts only the first flight. What leaves is taken to be neutral, and the electrons stay in their lowest state that was found. Their total spin is free to change, which a real flight may be too quick for, and would then cost more. There are no vibrations, which would spread the threshold, and no spin–orbit coupling, which would lower it for a heavy open-shell atom. It isn't the ion energy at which sputtering begins, since an ion passes on only part of its energy, and that has to be turned outwards.", "check_against_measurements": "Three thresholds in r²SCAN were checked against electron-beam damage. A threshold's largest part is the energy to free an atom, which was checked by 24 elements' cohesive energies, without zero-point or spin–orbit terms. In r²SCAN those are a mean of 0.36 eV (6%) off, and the differences between elements 0.51 eV (25%), of which 94% have the right sign. The three thresholds meet the marks that were set beforehand, but those differences miss theirs, of 20%, so a comparison between elemental solids is rough. Mo's own cohesive energy is 5.70 eV, 16.5% under the measured one (Kittel, 2005). Its bonds to other elements weren't checked.", "slab": "Mo₅₆F, over 79 Å². The slab was cut from the bulk crystal, with 7 atomic layers. The lowest 2 are held at the bulk's places. The modified layer is the lowest, in r²SCAN+rVV10 in our DFT code, of those that learned potentials proposed after 4,540 trial structures. A plasma leaves a layer that is less ordered, and often thicker. Its lattice is r²SCAN+rVV10's, from our DFT code. Its free atoms were relaxed in r²SCAN in VASP, to a largest force of 0.03 eV/Å.", "threshold_in_r²SCAN": {"eV": 7.72, "between_eV": [7.513, 7.926], "found": "as the middle of those two kicks, to within 2.7%", "the_Mo_leaves_just_above_it_as": "MoF", "ratio_to_the_frozen_removal_energy": 1.03}, "the_kicked_atoms": {"about": "In r²SCAN, before the kick. Bonds are judged by distance, up to 1.25 times the covalent radii's sum, but none is counted between a compound's cations, and only one for an H on a non-metal. Bader's charges scatter by about 0.1 e between like atoms.", "kicked_mass_Da": 114.9, "depth_of_the_Mo_under_the_highest_atom_Å": 1.69, "bonds_to_the_rest_Å": {"Mo–Mo": [2.45, 2.63, 2.66, 2.77, 2.87, 2.91, 3.12, 3.56, 3.64], "F–Mo": [2.14]}, "bonds_within_the_group_Å": {"Mo–F": [2.14]}, "Bader_charges_e": {"the_kicked_Mo": 0.26, "the_whole_group": -0.44, "mean_of_the_atoms_that_hold_it": {"Mo": 0.02}}}, "frozen_removal_energy": {"about": "The energy to take the kicked atoms far away with every atom frozen, theirs and the slab's, as single points on the r²SCAN structure. The slab and the free atoms are each neutral, and each the lowest that a few starting spins led to. The other methods start from r²SCAN's electronic states, and only rVV10 has long-range dispersion. Nothing relaxes, so it's more than a desorption energy.", "eV": {"r²SCAN": 7.52, "r²SCAN+rVV10": 7.93, "PBEsol": 8.87, "RPBE": 6.9}, "the_methods": "agree that it costs energy", "spread_eV": 1.97, "spread_%_of_r²SCAN's": 26.2, "moments_in_r²SCAN_μB": {"free MoF": 5, "the slab that is left": 0.04}}, "trials_in_r²SCAN": [{"kick_eV": 7.513, "outcome": "the Mo turned back", "after_fs": 467, "steps_calculated": 147, "highest_rise_of_the_group's_centre_Å": 4.02, "gained_by_changes_of_spin_state_eV": 0.02, "drift_of_the_total_energy_%_of_the_kick": -0.7}, {"kick_eV": 7.926, "outcome": "MoF leaves", "after_fs": 278, "steps_calculated": 90, "highest_rise_of_the_group's_centre_Å": 4.46, "kinetic_energy_along_the_normal_eV": 0.3, "binding_that_remains_eV": 0.14, "spare_eV": 0.2, "gained_by_changes_of_spin_state_eV": 0.02, "drift_of_the_total_energy_%_of_the_kick": -0.5}, {"kick_eV": 10.83, "outcome": "MoF leaves", "after_fs": 158, "steps_calculated": 61, "highest_rise_of_the_group's_centre_Å": 4.67, "kinetic_energy_along_the_normal_eV": 3.27, "binding_that_remains_eV": 0.13, "spare_eV": 3.19, "gained_by_changes_of_spin_state_eV": 0.01, "drift_of_the_total_energy_%_of_the_kick": -0.4}], "the_slowest_flight_that_left": {"about": "In r²SCAN, after the kick of 7.926 eV. The rise, the kinetic energy and the pull are along the normal, for the centre of mass of the kicked atoms with any ligands that hung on them, less any that have broken away. Their moment is that within the PAW spheres, which hold only part of it.", "columns": ["fs", "rise_Å", "kinetic_energy_eV", "the_cell's_potential_energy_eV", "pull_back_eV_per_Å", "moment_μB"], "rows": [[15.34, 0.54, 6.54, 1.33, 3.87, 0.0], [31.83, 1.05, 4.88, 2.78, 2.86, 2.46], [50.34, 1.54, 3.65, 3.91, 2.23, 3.07], [73.02, 2.06, 2.62, 4.89, 1.81, 3.6], [99.17, 2.56, 1.82, 5.59, 1.43, 3.66], [127.81, 3.01, 1.22, 6.12, 1.16, 3.89], [167.04, 3.5, 0.73, 6.48, 0.81, 3.9], [219.34, 4.01, 0.42, 6.85, 0.39, 3.92]], "hardest_pull_eV_per_Å": 3.94, "at_a_rise_of_Å": 0.63, "as_MoF_comes_clear": {"angle_from_the_normal_deg": 39, "kinetic_energy_of_its_sideways_motion_eV": 0.2, "kinetic_energy_of_its_rotation_and_vibration_eV": 0.2, "kinetic_energy_of_the_slab_eV": 0.36, "largest_move_of_an_atom_of_the_slab_Å": 0.29}}, "tests_of_the_method": {"The frozen removal energy in r²SCAN on a shifted 4×4 mesh": {"eV": 7.59, "difference_eV": 0.07, "difference_%": 0.9}}, "structure": {"about": "In Å, with atoms counted from 0.", "cell": [[8.893, 0.0, 0.0], [0.0, 8.893, 0.0], [0.0, 0.0, 25.0]], "symbols": ["Mo", "Mo", "Mo", "Mo", "Mo", "Mo", "Mo", "Mo", "Mo", "Mo", "Mo", "Mo", "Mo", "Mo", "Mo", "Mo", "Mo", "Mo", "Mo", "Mo", "Mo", "Mo", "Mo", "Mo", "Mo", "Mo", "Mo", "Mo", "Mo", "Mo", "Mo", "Mo", "Mo", "Mo", "Mo", "Mo", "Mo", "Mo", "Mo", "Mo", "Mo", "Mo", "Mo", "Mo", "Mo", "Mo", "Mo", "Mo", "Mo", "Mo", "Mo", "Mo", "Mo", "Mo", "Mo", "Mo", "F"], "positions": [[0.0, 2.223, 2.0], [2.223, 4.446, 2.0], [0.0, 6.67, 2.0], [2.223, 0.0, 2.0], [4.446, 2.223, 2.0], [6.67, 4.446, 2.0], [4.446, 6.67, 2.0], [6.67, 0.0, 2.0], [0.0, 0.0, 3.572], [2.223, 2.223, 3.572], [0.0, 4.446, 3.572], [2.223, 6.67, 3.572], [4.446, 0.0, 3.572], [6.67, 2.223, 3.572], [4.446, 4.446, 3.572], [6.67, 6.67, 3.572], [0.001, 6.677, 5.117], [2.224, -0.003, 5.125], [-0.001, 2.226, 5.117], [2.223, 4.441, 5.116], [4.446, 6.673, 5.125], [6.668, -0.007, 5.117], [4.446, 2.229, 5.116], [6.671, 4.444, 5.117], [-0.002, 4.444, 6.707], [2.221, 6.669, 6.701], [-0.002, 0.0, 6.706], [2.223, 2.224, 6.703], [4.447, 4.445, 6.703], [6.671, 6.669, 6.706], [4.449, 0.001, 6.701], [6.671, 2.225, 6.707], [0.004, 2.22, 8.259], [2.224, 4.445, 8.247], [0.0, 6.67, 8.257], [2.222, 0.002, 8.269], [4.445, 2.224, 8.247], [6.665, 4.449, 8.259], [4.448, 6.668, 8.269], [6.67, 0.0, 8.257], [-0.004, 0.039, 9.859], [2.227, 2.214, 9.85], [0.006, 4.446, 9.829], [2.214, 6.654, 9.843], [4.455, 0.015, 9.844], [6.664, 2.224, 9.829], [4.442, 4.455, 9.85], [6.673, 6.631, 9.859], [0.013, 6.961, 11.272], [2.266, -0.258, 11.285], [-0.072, 2.528, 11.358], [2.261, 4.194, 11.273], [4.404, 6.928, 11.285], [6.657, -0.291, 11.272], [4.408, 2.476, 11.272], [6.741, 4.141, 11.358], [-1.111, 3.334, 13.05]], "held_atoms": [0, 1, 2, 3, 4, 5, 6, 7, 8, 9, 10, 11, 12, 13, 14, 15], "kicked_atoms": [50, 56], "direction_of_the_kick": [0, 0, 1], "moves_of_over_0.2_Å_by_the_end_of_the_trial_at_7.926_eV": {"Mo 50": [-0.54, 1.39, 4.58], "Mo 51": [-0.13, 0.16, -0.05], "Mo 52": [0.12, -0.16, 0.06], "Mo 54": [0.11, -0.25, -0.01], "Mo 55": [-0.04, 0.25, -0.15], "F 56": [1.61, -0.53, 3.83]}}, "run_times": ["r²SCAN relaxation in VASP (57 atoms): 2,707 s on 32 vCPUs (AMD EPYC).", "single point in VASP (r²SCAN), 6 runs (55 to 57 atoms): 206 to 1,492 s each on 32 vCPUs (AMD EPYC, Intel Xeon).", "single points of a free atom or molecule in VASP, in several spin states (r²SCAN), 3 runs (2 atoms): 234 to 340 s each on 16 vCPUs (AMD EPYC, Intel Xeon).", "a leg of a r²SCAN trajectory in VASP, 13 runs (57 atoms): 1,380 to 9,090 s each on 32 vCPUs (AMD EPYC).", "single points in VASP (r²SCAN, r²SCAN+rVV10, PBEsol, RPBE), 2 runs (55 to 57 atoms): 214 to 440 s each on 32 vCPUs (AMD EPYC).", "single points of a free atom or molecule in VASP, in several spin states (r²SCAN, r²SCAN+rVV10, PBEsol, RPBE) (2 atoms): 487 s on 16 vCPUs (AMD EPYC).", "r²SCAN single point in VASP, with Bader's charges by critic2 (57 atoms): 177 s on 32 vCPUs (AMD EPYC)."]}